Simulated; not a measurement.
{"formula": "MgO", "space_group": "Fm-3m", "property": "the elastic constants, and the bulk, shear and Young's moduli", "method": {"name": "small strains, starting from the crystal as relaxed in vdW-DF-cx", "program": "VASP 6.6.1", "run_in": "vdW-DF-cx", "as_run": ["VASP strained the relaxed crystal, in vdW-DF-cx."], "in_general": "The cell is strained slightly along each independent direction, its atoms are relaxed, and the elastic constants are read from the stresses, in the ground state's own method and magnetic order. The moduli are Hill's means for a dense polycrystal at 0 K. They say how a perfect crystal gives at first, and nothing of when it yields or breaks. Our DFT code, VASP or ABINIT gives the forces and stresses, and our own scripts fit the constants to them. Outside our DFT code they also relax the atoms, and they correct VASP's stress for its cutoff."}, "notes": ["VASP strained the relaxed crystal, in vdW-DF-cx."], "values": {"bulk_modulus_in_GPa": 153, "shear_modulus_in_GPa": 125, "Young's_modulus_in_GPa": 295}, "structure": {"cell": {"a": 4.23}, "sites": [["Mg", "4a", 0, 0, 0], ["O", "4b", 0.5, 0.5, 0.5]], "relaxed_in": "vdW-DF-cx", "starting_structure": "a measured one from the Crystallography Open Database"}, "notes_on_the_results": {"notes": ["Elastic constants in GPa (atoms relaxed under strains of about 1%): C₁₁ = 287, C₁₂ = 85.6, C₄₄ = 145.", "A polycrystal, by Hill's mean: bulk modulus 153 GPa, shear modulus 125 GPa, Young's modulus 295 GPa, Poisson's ratio 0.18."]}, "run_times": {"this_calculation": ["The learned potential PET-OMat, finite-difference Hessian to precondition DFT's relaxation, 2 runs (2 atoms): 1 s each on 4 vCPUs (AMD EPYC).", "VASP, vdW-DF-cx relaxation in a fixed cell for the elastic constants, 2 runs (2 atoms, 10×10×10 k-mesh, 1 step): 20 s each on 16 vCPUs.", "Together these used 11 vCPU-minutes."]}}